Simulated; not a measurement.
{"formula": "NiRhPdPt", "space_group": "I-4m2", "property": "electric field gradients and quadrupole couplings", "method": {"name": "r²SCAN", "program": "our DFT code", "known_error": "These runs use our DFT code's usual PAW data, as the ground state did."}, "notes": ["The gradients are for atoms at rest. Vzz is the tensor's principal value of largest size. A coupling is the size of eQVzz/h, for the isotope's tabulated quadrupole moment Q (Stone, IAEA, INDC(NDS)-0833, 2021).", "Spin–orbit coupling is left out, which can move the gradients at and beside Pt. In our tests it moved some heavy elements' by next to nothing, and Bi's in Bi₂Se₃ by over half.", "We haven't compared a gradient at Pt with measurement, so the known error doesn't cover it.", "The gradients are those of the magnetic state, whose order, uneven filling of the orbitals or slight distortion can give a site a gradient or an asymmetry that the structure's symmetry forbids. Where it makes a site's atoms differ, the largest is given. An NQR line leaves out the hyperfine field of that order, which would split it.", "The remaining notes are on the crystal's structure and ground state.", "The magnetic orders were compared without spin–orbit coupling, which is strong on Rh, and can change which is lowest.", "r²SCAN can give a metal moments that are too large, or that the real one lacks, and can choose the wrong order."], "caution": "Some of these results are doubtful; see the notes after them.", "values": {"sites": {"Ni": {"Vzz_1e21_V_per_m2": -1.32, "asymmetry": 0.0, "isotope": "61Ni", "quadrupole_coupling_size_MHz": 5.18, "highest_NQR_line_MHz": 2.59}, "Rh": {"Vzz_1e21_V_per_m2": -1.89, "asymmetry": 0.0}, "Pd": {"Vzz_1e21_V_per_m2": 0.72, "asymmetry": 0.0, "isotope": "105Pd", "quadrupole_coupling_size_MHz": 11.5, "highest_NQR_line_MHz": 3.46}, "Pt": {"Vzz_1e21_V_per_m2": -0.71, "asymmetry": 0.0, "Vzz_axis": "along c"}}}, "structure": {"cell": {"a": 3.807, "c": 7.65}, "sites": [["Ni", "2a", 0, 0, 0], ["Rh", "2b", 0, 0, 0.5], ["Pd", "2c", 0, 0.5, 0.25], ["Pt", "2d", 0, 0.5, 0.75]], "relaxed_in": "r²SCAN", "starting_structure": "a calculated one from the Alexandria database"}, "ground_state": {"method": "r²SCAN", "program": "our DFT code", "energy_above_hull_meV_per_atom": 62, "magnetic_order": "ferromagnetic"}, "notes_on_the_results": {"notes": ["At Pt, a coarser mesh of k-points changes the gradient by 9%.", "By Löwdin's projections in our DFT code, Pt's d orbitals hold 8.96 electrons, and dxy + dx²−y² − (dxz + dyz)/2 − dz² is 0.00, with z along the axis of Vzz. These counts move charge from anions to cations, so they compare only between sites with like neighbours, and to about 0.03 electron. A positive imbalance makes Vzz more positive, but uneven p orbitals, which aren't counted, often outweigh it.", "The gradient at Pd and Pt is what is left of large parts that cancel. In our repeats of gradients over 0.3 × 10²¹ V/m² that passed our other checks, our DFT code's and VASP's sizes differed by over a quarter at 3 of 36 sites of Pd.", "The gradient at Ni is less sure than the known error says. In our repeats of gradients over 0.3 × 10²¹ V/m² that passed our other checks, our DFT code's and VASP's sizes differed by over a quarter at 17 of 48 sites of Ni, against 4% of the sites of most other elements.", "At Ni, Rh and Pd, a coarser mesh of k-points may change the gradient by up to a quarter, or by 0.04 × 10²¹ V/m² where it is small."]}, "run_times": {"this_property": ["Our DFT code, r²SCAN single point with electric field gradients (4 atoms, 18,000 k-points, spin-polarised): 4.0 min on 16 vCPUs (Intel Xeon).", "Our DFT code, r²SCAN single point with electric field gradients on a coarser k-mesh as a check (4 atoms, 7,776 k-points, spin-polarised): 4.5 min on 4 vCPUs (Intel Xeon).", "Our DFT code, r²SCAN single point (4 atoms, 3,888 k-points, spin-polarised): 2.2 min on 4 vCPUs (AMD EPYC).", "Together these used 91 vCPU-minutes."]}}